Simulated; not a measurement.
{"formula": "Ca2BiGaO6", "space_group": "P2_1/c", "property": "Seebeck coefficient against doping and temperature", "of": {"carriers": "electrons"}, "method": {"name": "Boltzmann equation at a constant relaxation time, on r²SCAN's bands with spin–orbit coupling", "program": "The DFT code and BoltzTraP2 26.3.1", "known_error": "In our only tests with gaps over 1 eV in r²SCAN, on three oxides and TiCoSb, whose gaps reach 2.2 eV, it fell short of all 14 measured coefficients, typically by a third."}, "notes": ["BoltzTraP2 interpolated the bands from 198 k-points that symmetry leaves distinct, and misses further points near the edges by about 2 meV.", "Each mass is that of one parabolic band with as many electrons and the same conductivity or Seebeck coefficient.", "The values without an axis are for grains of all orientations side by side. In so low a symmetry the axes are the conductivity's principal ones, which are found anew at each doping and temperature.", "While one sign of carrier conducts, the coefficient depends on how the relaxation time changes with energy, and not on its length. The second set of values has scattering in proportion to the density of states, which in doped crystals missed measurements by more, nearly always falling short, and sometimes had the wrong sign.", "The highest power factor is sought among the dopings of 10¹⁷ to 10²¹ per cm³ that give the coefficient the carriers' own sign, and leave the Fermi level within 0.5 eV of the gap.", "Doping only moves the Fermi level in the static crystal's bands, which is crude at 10²¹ per cm³. Phonon drag and polarons are left out, and whether the crystal can be so doped or so heated isn't calculated.", "The remaining notes are on the crystal's structure and ground state.", "The gap in r²SCAN is typically 20 to 30% too narrow, by our tests."], "structure": {"cell": {"a": 5.487, "b": 5.65, "c": 9.539, "beta": 124.71}, "sites": [["Ca", "4e", 0.2663, 0.0554, 0.7512], ["Bi", "2a", 0, 0, 0], ["Ga", "2d", 0.5, 0, 0.5], ["O", "4e", 0.1553, 0.0369, 0.2575], ["O", "4e", 0.2585, 0.6955, 0.0529], ["O", "4e", 0.3626, 0.2083, 0.0536]], "relaxed_in": "r²SCAN", "starting_structure": "a calculated one from the Alexandria database"}, "values": {"net_doping_per_cm3": [1e+18, 1e+19, 1e+20, 1e+21], "seebeck_coefficient_microvolt_per_K": {"300 K": [-431, -238, -84, -24], "600 K": [-524, -328, -149, -46], "900 K": [-580, -383, -196, -66]}, "seebeck_coefficient_with_scattering_by_density_of_states_microvolt_per_K": {"300 K": [-378, -190, -52, -12], "600 K": [-469, -274, -102, -21], "900 K": [-522, -326, -143, -30]}, "seebeck_coefficient_by_axis_microvolt_per_K": {"best conducting": {"300 K": [-431, -239, -85, -22], "600 K": [-524, -328, -150, -45], "900 K": [-581, -384, -197, -67]}, "second": {"300 K": [-430, -238, -83, -27], "600 K": [-522, -326, -147, -47], "900 K": [-578, -381, -195, -63]}, "third": {"300 K": [-431, -239, -85, -24], "600 K": [-525, -328, -150, -47], "900 K": [-582, -384, -198, -68]}}, "conductivity_over_relaxation_time_1e18_per_ohm_m_s": {"300 K": [0.044, 0.44, 4.1, 32], "600 K": [0.042, 0.41, 3.9, 31], "900 K": [0.039, 0.39, 3.8, 31]}, "conductivity_over_relaxation_time_by_axis_1e18_per_ohm_m_s": {"best conducting": {"300 K": [0.053, 0.53, 4.9, 38], "600 K": [0.05, 0.5, 4.7, 37], "900 K": [0.047, 0.47, 4.5, 37]}, "second": {"300 K": [0.044, 0.44, 4.0, 31], "600 K": [0.041, 0.41, 3.8, 31], "900 K": [0.038, 0.38, 3.6, 29]}, "third": {"300 K": [0.036, 0.36, 3.4, 26], "600 K": [0.034, 0.34, 3.2, 26], "900 K": [0.032, 0.32, 3.1, 26]}}, "fermi_level_above_the_conduction_band_bottom_eV": {"300 K": [-0.06, 0.0, 0.12, 0.48], "600 K": [-0.19, -0.06, 0.1, 0.47], "900 K": [-0.33, -0.15, 0.06, 0.46]}, "conductivity_mass_in_electron_masses": {"300 K": [0.63, 0.64, 0.69, 0.89], "600 K": [0.68, 0.68, 0.71, 0.9], "900 K": [0.72, 0.72, 0.75, 0.92]}, "seebeck_mass_in_electron_masses": {"300 K": [0.61, 0.62, 0.64, 0.81], "600 K": [0.63, 0.63, 0.65, 0.77], "900 K": [0.65, 0.66, 0.67, 0.75]}, "highest_power_factor_over_relaxation_time_1e10_W_per_m_K2_s": {"300 K": 3.2, "600 K": 8.8, "900 K": 16}, "doping_at_that_power_factor_per_cm3": {"300 K": 4e+19, "600 K": 1e+20, "900 K": 3e+20}, "seebeck_coefficient_at_that_power_factor_microvolt_per_K": {"300 K": -132, "600 K": -134, "900 K": -129}, "gap_of_these_bands_eV": 1.93}, "ground_state": {"method": "r²SCAN", "program": "dft", "energy_above_hull_meV_per_atom": 8, "magnetic_order": "none"}, "notes_on_the_results": {"notes": ["The bands have a gap of 1.93 eV, against a gap of 1.91 eV without spin–orbit coupling.", "Within 0.3 eV of their bottom, the conduction bands have minima at Γ (one valley)."]}, "run_times": {"this_property": ["r²SCAN+SOC single point with band energies, 3 runs (20 atoms, 36 k-points): from 36 s (bands at 48 k-points) to 1.9 min (bands at 155 k-points) on 16 vCPUs (Intel Xeon), summing to 3.2 min.", "BoltzTraP2, band interpolation and Boltzmann transport (20 atoms, 20 bands, 198 irreducible k-points): 6 s on 4 vCPUs (AMD EPYC).", "BoltzTraP2, band interpolation and search for valleys (20 atoms, 20 bands, 198 irreducible k-points): 3 s on 4 vCPUs (AMD EPYC).", "Together these used 53 vCPU-minutes."]}}